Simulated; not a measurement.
{"formula": "Gd3Au3Sb4", "space_group": "I-43d", "property": "magnetic ground state among collinear orders", "method": {"name": "r²SCAN+rVV10", "program": "dft", "known_error": "On compounds whose moments are Gd's in our tests, it told rightly whether a magnet has a net moment or is an antiferromagnet in 74 of 88, and gave a net moment to 14 of the 68 antiferromagnets. Its competing phases and elements may have used one too. Put on one zero, their energies agreed within 0.13 meV per atom in nine of ten, but about one magnetic run in fifty ended in another state."}, "notes": ["The moments are spins alone, and a site's is that within a sphere whose radius is about 0.4 of its atom's shortest bond.", "The values with spin–orbit coupling rest on a further run, with no atom moved and the spins started along c. All the others leave it out.", "Without spin–orbit coupling, a narrow gap in r²SCAN+rVV10 of a compound of Sb, Te, Hg or Tl can be too wide as well as too narrow.", "With spin–orbit coupling a gap in r²SCAN+rVV10 is usually too narrow, so it needn't be nearer the real one than the gap without."], "caution": "Some of these results are doubtful; see the notes after them.", "values": {"magnetic_order": "antiferromagnetic", "kind_of_order_is_decided_in_this_method": true, "net_moment_μB_per_formula_unit": 0.0, "site_moments_μB": {"Gd": [7.06, -7.06]}, "with_spin_orbit": {"sizes_of_spin_moments_μB": {"Gd": 7.03}}, "without_it_on_the_same_k_points": {"sizes_of_spin_moments_μB": {"Gd": 7.06}}, "list_of_orders": [{"order": "the ground state's order (spins opposed in half of the Gd–Gd pairs at 4.63 Å and half at 5.54 Å)", "energy_meV_per_magnetic_atom": -7.1}, {"order": "spins opposed in 2/3 of the Gd–Gd pairs at 4.63 Å and 1/3 at 5.54 Å", "energy_meV_per_magnetic_atom": -5.7}, {"order": "spins opposed in 2/3 of the Gd–Gd pairs at 4.63 Å and none at 5.54 Å", "energy_meV_per_magnetic_atom": -5.7}, {"order": "spins opposed in 2/3 of the Gd–Gd pairs at 4.63 Å and half at 5.54 Å", "energy_meV_per_magnetic_atom": -5.2}, {"order": "parallel spins", "energy_meV_per_magnetic_atom": 0}]}, "structure": {"cell": {"a": 9.905}, "sites": [["Gd", "12a", 0.375, 0, 0.25], ["Au", "12b", 0.875, 0, 0.25], ["Sb", "16c", 0.0871, 0.0871, 0.0871]], "relaxed_in": "r²SCAN+rVV10", "starting_structure": "a calculated one from the Materials Project"}, "ground_state": {"method": "r²SCAN+rVV10", "program": "dft", "energy_above_hull_meV_per_atom": 0}, "notes_on_the_results": {"notes": ["By their coarse meshes of k-points, the list's energies can be several meV off.", "Spins are opposed in half of the Gd–Gd pairs at 4.63 Å and in half at 5.54 Å.", "This is the lowest state found from eight collinear starts. The list's distances and energies, per Gd, are from rougher runs with fewer k-points, on the structure relaxed from parallel spins. With the full k-points, and relaxed only where that promised a gain, this state lies 7.0 meV per Gd below parallel spins. Relaxing this order promised next to no gain, so its structure is the one to which the parallel start relaxed. The list leaves out further states, from −4.4 up.", "The ground state's band edges weren't searched for again with spin–orbit coupling, so its gap with that may be too wide."]}}